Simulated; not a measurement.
{"formula": "(H3O)LiSO4", "space_group": "Pna2_1", "property": "Raman spectrum", "method": {"name": "harmonic modes at Γ, from force constants, Born charges and Raman tensors by perturbation theory in r²SCAN, with Placzek's formula for a powder's areas at 532 nm and 300 K, off resonance", "program": "The DFT code, with our own scripts for the modes, their symmetries and their areas", "known_error": "In our tests on 40 insulators, half of 110 measured Raman lines were met within 1.4%, and nine in ten within 7%; the line of largest area was the one that is measured strongest in 8 of 10 crystals (whose spectra we took from memory), and no efficiency was set against a measured one."}, "notes": ["Strongest means of largest area. Widths aren't calculated, and a narrow line may stand taller.", "Only a few kinds of bond are examined in naming a mode's motion, so it may also stretch others.", "Stability away from Γ wasn't calculated.", "The remaining notes are on the crystal's structure and ground state.", "The gap in r²SCAN is typically 20 to 30% too narrow, by our tests."], "caution": "Some of these results are doubtful; see the notes after them.", "values": {"lines_allowed_by_symmetry": 117, "strongest_line_cm-1": 983, "strongest_line_percent_of_area": 13, "strongest_line_efficiency_1e-9_per_cm_per_sr": 28, "total_efficiency_1e-9_per_cm_per_sr": 220, "lines": [{"frequency_cm-1": 25, "symmetry": "A2", "area_percent_of_strongest": null, "kinetic_energy_and_motion": "O 80%"}, {"frequency_cm-1": 75, "symmetry": "B2", "area_percent_of_strongest": 5, "kinetic_energy_and_motion": "O 68%, S 26%; shifts SO₄ groups"}, {"frequency_cm-1": 76, "symmetry": "A1", "area_percent_of_strongest": 3, "kinetic_energy_and_motion": "O 75%, S 21%; shifts SO₄ groups"}, {"frequency_cm-1": 86, "symmetry": "A1", "area_percent_of_strongest": 7, "kinetic_energy_and_motion": "O 79%, S 17%"}, {"frequency_cm-1": 87, "symmetry": "A2", "area_percent_of_strongest": "<1", "kinetic_energy_and_motion": "O 82%"}, {"frequency_cm-1": 97, "symmetry": "B2", "area_percent_of_strongest": "<1", "kinetic_energy_and_motion": "O 79%"}, {"frequency_cm-1": 98, "symmetry": "B1", "area_percent_of_strongest": 3, "kinetic_energy_and_motion": "O 80%"}, {"frequency_cm-1": 103, "symmetry": "B1", "area_percent_of_strongest": "<1", "kinetic_energy_and_motion": "O 96%; turns SO₄ groups"}, {"frequency_cm-1": 113, "symmetry": "B2", "area_percent_of_strongest": "<1", "kinetic_energy_and_motion": "O 80%"}, {"frequency_cm-1": 120, "symmetry": "A2", "area_percent_of_strongest": 2, "kinetic_energy_and_motion": "O 78%, S 18%"}, {"frequency_cm-1": 129, "symmetry": "A2", "area_percent_of_strongest": 3, "kinetic_energy_and_motion": "O 87%"}, {"frequency_cm-1": 132, "symmetry": "A1", "area_percent_of_strongest": 6, "kinetic_energy_and_motion": "O 83%; turns SO₄ groups"}, {"frequency_cm-1": 133, "symmetry": "A1", "area_percent_of_strongest": 10, "kinetic_energy_and_motion": "O 91%; shifts H₃O groups"}, {"frequency_cm-1": 136, "symmetry": "B2", "area_percent_of_strongest": 2, "kinetic_energy_and_motion": "O 90%"}, {"frequency_cm-1": 137, "symmetry": "B1", "area_percent_of_strongest": "<1", "kinetic_energy_and_motion": "O 75%, S 19%"}, {"frequency_cm-1": 142, "symmetry": "A2", "area_percent_of_strongest": "<1", "kinetic_energy_and_motion": "O 75%, S 22%; shifts SO₄ groups"}, {"frequency_cm-1": 157, "symmetry": "B1", "area_percent_of_strongest": "<1", "kinetic_energy_and_motion": "O 86%"}, {"frequency_cm-1": 158, "symmetry": "A1", "area_percent_of_strongest": 10, "kinetic_energy_and_motion": "O 88%; turns SO₄ groups"}, {"frequency_cm-1": 164, "symmetry": "A2", "area_percent_of_strongest": 2, "kinetic_energy_and_motion": "O 92%; turns SO₄ groups"}, {"frequency_cm-1": 169, "symmetry": "B2", "area_percent_of_strongest": "<1", "kinetic_energy_and_motion": "O 94%; turns SO₄ groups"}, {"frequency_cm-1": 185, "symmetry": "B1", "area_percent_of_strongest": "<1", "kinetic_energy_and_motion": "O 83%"}, {"frequency_cm-1": 192, "symmetry": "A1", "area_percent_of_strongest": 24, "kinetic_energy_and_motion": "O 83%; shifts H₃O groups"}, {"frequency_cm-1": 198, "symmetry": "B2", "area_percent_of_strongest": 1, "kinetic_energy_and_motion": "O 86%"}, {"frequency_cm-1": 199, "symmetry": "B1", "area_percent_of_strongest": 2, "kinetic_energy_and_motion": "O 77%; shifts H₃O groups"}, {"frequency_cm-1": 202, "symmetry": "A2", "area_percent_of_strongest": "<1", "kinetic_energy_and_motion": "O 76%, S 18%; shifts SO₄ groups"}, {"frequency_cm-1": 237, "symmetry": "A1", "area_percent_of_strongest": 3, "kinetic_energy_and_motion": "O 88%; shifts H₃O groups"}, {"frequency_cm-1": 248, "symmetry": "A2", "area_percent_of_strongest": 12, "kinetic_energy_and_motion": "O 86%; shifts H₃O groups"}, {"frequency_cm-1": 255, "symmetry": "B2", "area_percent_of_strongest": "<1", "kinetic_energy_and_motion": "O 83%"}, {"frequency_cm-1": 257, "symmetry": "B1", "area_percent_of_strongest": "<1", "kinetic_energy_and_motion": "O 85%"}, {"frequency_cm-1": 286, "symmetry": "A1", "area_percent_of_strongest": 4, "kinetic_energy_and_motion": "O 69%, Li 23%"}, {"frequency_cm-1": 294, "symmetry": "A2", "area_percent_of_strongest": "<1", "kinetic_energy_and_motion": "O 54%, Li 33%"}, {"frequency_cm-1": 296, "symmetry": "B1", "area_percent_of_strongest": "<1", "kinetic_energy_and_motion": "O 84%; shifts H₃O groups"}, {"frequency_cm-1": 305, "symmetry": "B2", "area_percent_of_strongest": "<1", "kinetic_energy_and_motion": "O 70%, Li 18%"}, {"frequency_cm-1": 308, "symmetry": "A1", "area_percent_of_strongest": 4, "kinetic_energy_and_motion": "Li 66%, O 30%"}, {"frequency_cm-1": 317, "symmetry": "A2", "area_percent_of_strongest": "<1", "kinetic_energy_and_motion": "Li 56%, O 38%"}, {"frequency_cm-1": 330, "symmetry": "B1", "area_percent_of_strongest": "<1", "kinetic_energy_and_motion": "Li 86%"}, {"frequency_cm-1": 336, "symmetry": "B2", "area_percent_of_strongest": "<1", "kinetic_energy_and_motion": "Li 63%, O 32%"}, {"frequency_cm-1": 385, "symmetry": "B1", "area_percent_of_strongest": "<1", "kinetic_energy_and_motion": "Li 69%, O 29%"}, {"frequency_cm-1": 387, "symmetry": "A2", "area_percent_of_strongest": 1, "kinetic_energy_and_motion": "Li 77%, O 22%"}, {"frequency_cm-1": 397, "symmetry": "A1", "area_percent_of_strongest": 3, "kinetic_energy_and_motion": "Li 77%, O 22%"}, {"frequency_cm-1": 398, "symmetry": "B2", "area_percent_of_strongest": 2, "kinetic_energy_and_motion": "Li 81%, O 18%"}, {"frequency_cm-1": 415, "symmetry": "A1", "area_percent_of_strongest": 5, "kinetic_energy_and_motion": "Li 65%, O 32%"}, {"frequency_cm-1": 423, "symmetry": "B1", "area_percent_of_strongest": 2, "kinetic_energy_and_motion": "Li 75%, O 21%"}, {"frequency_cm-1": 431, "symmetry": "A2", "area_percent_of_strongest": "<1", "kinetic_energy_and_motion": "O 76%, Li 22%; bends SO₄ groups"}, {"frequency_cm-1": 442, "symmetry": "A1", "area_percent_of_strongest": 6, "kinetic_energy_and_motion": "O 95%; bends SO₄ groups"}, {"frequency_cm-1": 447, "symmetry": "B2", "area_percent_of_strongest": 2, "kinetic_energy_and_motion": "Li 56%, O 43%"}, {"frequency_cm-1": 456, "symmetry": "B1", "area_percent_of_strongest": 4, "kinetic_energy_and_motion": "O 95%; bends SO₄ groups"}, {"frequency_cm-1": 465, "symmetry": "B2", "area_percent_of_strongest": 2, "kinetic_energy_and_motion": "O 70%, Li 28%; bends SO₄ groups"}, {"frequency_cm-1": 471, "symmetry": "A2", "area_percent_of_strongest": 5, "kinetic_energy_and_motion": "Li 55%, O 41%"}, {"frequency_cm-1": 487, "symmetry": "A2", "area_percent_of_strongest": 12, "kinetic_energy_and_motion": "O 78%, Li 20%; bends SO₄ groups"}, {"frequency_cm-1": 496, "symmetry": "B1", "area_percent_of_strongest": 3, "kinetic_energy_and_motion": "O 73%, Li 24%; bends SO₄ groups"}, {"frequency_cm-1": 497, "symmetry": "A1", "area_percent_of_strongest": "<1", "kinetic_energy_and_motion": "O 68%, Li 30%; bends SO₄ groups"}, {"frequency_cm-1": 498, "symmetry": "B2", "area_percent_of_strongest": 4, "kinetic_energy_and_motion": "O 84%; bends SO₄ groups"}, {"frequency_cm-1": 600, "symmetry": "B1", "area_percent_of_strongest": 2, "kinetic_energy_and_motion": "O 75%, S 22%; bends SO₄ groups"}, {"frequency_cm-1": 604, "symmetry": "B2", "area_percent_of_strongest": 2, "kinetic_energy_and_motion": "O 74%, S 22%; bends SO₄ groups"}, {"frequency_cm-1": 605, "symmetry": "A1", "area_percent_of_strongest": 1, "kinetic_energy_and_motion": "O 76%, S 21%; bends SO₄ groups"}, {"frequency_cm-1": 606, "symmetry": "A2", "area_percent_of_strongest": 5, "kinetic_energy_and_motion": "O 74%, S 20%; bends SO₄ groups"}, {"frequency_cm-1": 615, "symmetry": "B2", "area_percent_of_strongest": 5, "kinetic_energy_and_motion": "O 72%, S 21%; bends SO₄ groups"}, {"frequency_cm-1": 625, "symmetry": "A1", "area_percent_of_strongest": 9, "kinetic_energy_and_motion": "O 63%, S 19%; bends SO₄ groups"}, {"frequency_cm-1": 631, "symmetry": "A2", "area_percent_of_strongest": "<1", "kinetic_energy_and_motion": "O 75%, S 20%; bends SO₄ groups"}, {"frequency_cm-1": 631, "symmetry": "B1", "area_percent_of_strongest": 4, "kinetic_energy_and_motion": "O 72%, S 18%; bends SO₄ groups"}, {"frequency_cm-1": 638, "symmetry": "A1", "area_percent_of_strongest": 5, "kinetic_energy_and_motion": "O 73%, S 20%; bends SO₄ groups"}, {"frequency_cm-1": 638, "symmetry": "B2", "area_percent_of_strongest": 2, "kinetic_energy_and_motion": "O 71%, S 20%; bends SO₄ groups"}, {"frequency_cm-1": 648, "symmetry": "A2", "area_percent_of_strongest": "<1", "kinetic_energy_and_motion": "O 71%; bends SO₄ groups"}, {"frequency_cm-1": 650, "symmetry": "B1", "area_percent_of_strongest": 4, "kinetic_energy_and_motion": "O 67%, S 17%; bends SO₄ groups"}, {"frequency_cm-1": 715, "symmetry": "A1", "area_percent_of_strongest": 1, "kinetic_energy_and_motion": "H 88%; turns H₃O groups"}, {"frequency_cm-1": 717, "symmetry": "B1", "area_percent_of_strongest": 1, "kinetic_energy_and_motion": "H 92%; turns H₃O groups"}, {"frequency_cm-1": 725, "symmetry": "A2", "area_percent_of_strongest": 6, "kinetic_energy_and_motion": "H 93%; turns H₃O groups"}, {"frequency_cm-1": 730, "symmetry": "B2", "area_percent_of_strongest": "<1", "kinetic_energy_and_motion": "H 92%; turns H₃O groups"}, {"frequency_cm-1": 803, "symmetry": "A1", "area_percent_of_strongest": 2, "kinetic_energy_and_motion": "H 95%; turns H₃O groups"}, {"frequency_cm-1": 804, "symmetry": "B2", "area_percent_of_strongest": "<1", "kinetic_energy_and_motion": "H 94%; turns H₃O groups"}, {"frequency_cm-1": 806, "symmetry": "A2", "area_percent_of_strongest": "<1", "kinetic_energy_and_motion": "H 95%; turns H₃O groups"}, {"frequency_cm-1": 810, "symmetry": "B1", "area_percent_of_strongest": "<1", "kinetic_energy_and_motion": "H 88%; turns H₃O groups"}, {"frequency_cm-1": 873, "symmetry": "B1", "area_percent_of_strongest": "<1", "kinetic_energy_and_motion": "H 94%; turns H₃O groups"}, {"frequency_cm-1": 877, "symmetry": "A1", "area_percent_of_strongest": 1, "kinetic_energy_and_motion": "H 93%; turns H₃O groups"}, {"frequency_cm-1": 884, "symmetry": "A2", "area_percent_of_strongest": "<1", "kinetic_energy_and_motion": "H 92%; turns H₃O groups"}, {"frequency_cm-1": 892, "symmetry": "B2", "area_percent_of_strongest": "<1", "kinetic_energy_and_motion": "H 90%; turns H₃O groups"}, {"frequency_cm-1": 982, "symmetry": "B2", "area_percent_of_strongest": 21, "kinetic_energy_and_motion": "O 88%; stretches S–O"}, {"frequency_cm-1": 983, "symmetry": "A1", "area_percent_of_strongest": 100, "kinetic_energy_and_motion": "O 87%; stretches S–O"}, {"frequency_cm-1": 984, "symmetry": "B1", "area_percent_of_strongest": 27, "kinetic_energy_and_motion": "O 89%; stretches S–O"}, {"frequency_cm-1": 992, "symmetry": "A2", "area_percent_of_strongest": 1, "kinetic_energy_and_motion": "O 90%; stretches S–O"}, {"frequency_cm-1": 1018, "symmetry": "A1", "area_percent_of_strongest": 25, "kinetic_energy_and_motion": "O 62%, S 34%; stretches S–O antisymmetrically"}, {"frequency_cm-1": 1031, "symmetry": "A2", "area_percent_of_strongest": 13, "kinetic_energy_and_motion": "O 54%, S 36%; stretches S–O antisymmetrically"}, {"frequency_cm-1": 1046, "symmetry": "B1", "area_percent_of_strongest": 2, "kinetic_energy_and_motion": "O 54%, S 33%; stretches S–O antisymmetrically"}, {"frequency_cm-1": 1047, "symmetry": "B2", "area_percent_of_strongest": 1, "kinetic_energy_and_motion": "O 60%, S 38%; stretches S–O antisymmetrically"}, {"frequency_cm-1": 1080, "symmetry": "A1", "area_percent_of_strongest": 16, "kinetic_energy_and_motion": "O 42%, H 30%, S 28%; stretches S–O antisymmetrically"}, {"frequency_cm-1": 1093, "symmetry": "B2", "area_percent_of_strongest": 1, "kinetic_energy_and_motion": "O 57%, S 36%; stretches S–O antisymmetrically"}, {"frequency_cm-1": 1095, "symmetry": "B1", "area_percent_of_strongest": 2, "kinetic_energy_and_motion": "O 47%, S 30%, H 23%; stretches S–O antisymmetrically"}, {"frequency_cm-1": 1109, "symmetry": "A2", "area_percent_of_strongest": 4, "kinetic_energy_and_motion": "H 69%, O 21%; bends H₃O groups"}, {"frequency_cm-1": 1111, "symmetry": "B2", "area_percent_of_strongest": 1, "kinetic_energy_and_motion": "H 87%; bends H₃O groups"}, {"frequency_cm-1": 1113, "symmetry": "A1", "area_percent_of_strongest": "<1", "kinetic_energy_and_motion": "H 61%, O 22%, S 16%"}, {"frequency_cm-1": 1130, "symmetry": "B1", "area_percent_of_strongest": 4, "kinetic_energy_and_motion": "H 56%, O 25%, S 19%"}, {"frequency_cm-1": 1140, "symmetry": "A2", "area_percent_of_strongest": "<1", "kinetic_energy_and_motion": "O 47%, S 40%; stretches S–O antisymmetrically"}, {"frequency_cm-1": 1200, "symmetry": "B2", "area_percent_of_strongest": 4, "kinetic_energy_and_motion": "O 57%, S 43%; stretches S–O antisymmetrically"}, {"frequency_cm-1": 1200, "symmetry": "A1", "area_percent_of_strongest": 9, "kinetic_energy_and_motion": "O 56%, S 43%; stretches S–O antisymmetrically"}, {"frequency_cm-1": 1230, "symmetry": "A2", "area_percent_of_strongest": "<1", "kinetic_energy_and_motion": "O 55%, S 42%; stretches S–O antisymmetrically"}, {"frequency_cm-1": 1232, "symmetry": "B1", "area_percent_of_strongest": 1, "kinetic_energy_and_motion": "O 55%, S 43%; stretches S–O antisymmetrically"}, {"frequency_cm-1": 1627, "symmetry": "B2", "area_percent_of_strongest": "<1", "kinetic_energy_and_motion": "H 97%; bends H₃O groups"}, {"frequency_cm-1": 1629, "symmetry": "A2", "area_percent_of_strongest": 8, "kinetic_energy_and_motion": "H 97%; bends H₃O groups"}, {"frequency_cm-1": 1642, "symmetry": "A1", "area_percent_of_strongest": 2, "kinetic_energy_and_motion": "H 96%; bends H₃O groups"}, {"frequency_cm-1": 1659, "symmetry": "B1", "area_percent_of_strongest": "<1", "kinetic_energy_and_motion": "H 96%; bends H₃O groups"}, {"frequency_cm-1": 1671, "symmetry": "B2", "area_percent_of_strongest": "<1", "kinetic_energy_and_motion": "H 96%; bends H₃O groups"}, {"frequency_cm-1": 1673, "symmetry": "A2", "area_percent_of_strongest": "<1", "kinetic_energy_and_motion": "H 96%; bends H₃O groups"}, {"frequency_cm-1": 1682, "symmetry": "A1", "area_percent_of_strongest": 1, "kinetic_energy_and_motion": "H 95%; bends H₃O groups"}, {"frequency_cm-1": 1684, "symmetry": "B1", "area_percent_of_strongest": 1, "kinetic_energy_and_motion": "H 95%; bends H₃O groups"}, {"frequency_cm-1": 2528, "symmetry": "A1", "area_percent_of_strongest": 42, "kinetic_energy_and_motion": "H 89%; stretches O–H antisymmetrically"}, {"frequency_cm-1": 2552, "symmetry": "B1", "area_percent_of_strongest": 1, "kinetic_energy_and_motion": "H 89%; stretches O–H antisymmetrically"}, {"frequency_cm-1": 2583, "symmetry": "A2", "area_percent_of_strongest": 57, "kinetic_energy_and_motion": "H 89%; stretches O–H antisymmetrically"}, {"frequency_cm-1": 2628, "symmetry": "B2", "area_percent_of_strongest": "<1", "kinetic_energy_and_motion": "H 90%; stretches O–H antisymmetrically"}, {"frequency_cm-1": 2858, "symmetry": "A1", "area_percent_of_strongest": 24, "kinetic_energy_and_motion": "H 89%; stretches O–H antisymmetrically"}, {"frequency_cm-1": 2862, "symmetry": "B2", "area_percent_of_strongest": 9, "kinetic_energy_and_motion": "H 89%; stretches O–H antisymmetrically"}, {"frequency_cm-1": 2891, "symmetry": "B1", "area_percent_of_strongest": 22, "kinetic_energy_and_motion": "H 90%; stretches O–H antisymmetrically"}, {"frequency_cm-1": 2951, "symmetry": "A2", "area_percent_of_strongest": 17, "kinetic_energy_and_motion": "H 90%; stretches O–H antisymmetrically"}, {"frequency_cm-1": 2984, "symmetry": "A2", "area_percent_of_strongest": "<1", "kinetic_energy_and_motion": "H 98%; stretches O–H symmetrically"}, {"frequency_cm-1": 2989, "symmetry": "B1", "area_percent_of_strongest": 29, "kinetic_energy_and_motion": "H 98%; stretches O–H symmetrically"}, {"frequency_cm-1": 2989, "symmetry": "A1", "area_percent_of_strongest": 84, "kinetic_energy_and_motion": "H 97%; stretches O–H"}, {"frequency_cm-1": 3008, "symmetry": "B2", "area_percent_of_strongest": 25, "kinetic_energy_and_motion": "H 97%; stretches O–H"}], "optical_modes_by_where_symmetry_allows_them": {"Raman": "30A2", "Raman and infrared": "29A1 + 29B1 + 29B2"}, "mean_electronic_permittivity": 2.23}, "structure": {"cell": {"a": 8.425, "b": 8.345, "c": 5.622}, "sites": [["Li", "4a", 0.1989, 0.0825, 0], ["H", "4a", 0.01, 0.1793, 0.4846], ["H", "4a", 0.0926, 0.6471, 0.923], ["H", "4a", 0.1003, 0.3388, 0.3594], ["S", "4a", 0.1891, 0.9361, 0.5024], ["O", "4a", 0.0133, 0.2995, 0.4678], ["O", "4a", 0.0221, 0.9887, 0.5301], ["O", "4a", 0.1984, 0.7753, 0.4032], ["O", "4a", 0.2319, 0.554, 0.8396], ["O", "4a", 0.2322, 0.4427, 0.2392]], "relaxed_in": "r²SCAN", "starting_structure": "a calculated one from the Materials Cloud three-dimensional crystals database, as copied in the data set Massive Atomic Diversity"}, "ground_state": {"method": "r²SCAN", "program": "dft", "energy_above_hull_meV_per_atom": 10, "magnetic_order": "none"}, "notes_on_the_results": {"notes": ["Its lines under 50 cm⁻¹ aren't counted among the strongest, in the shares or in the efficiencies. They lie close to the laser's own line, and their areas go nearly as the inverse square of an unsure frequency. As calculated, and in percent of the strongest line above 50 cm⁻¹, the area is 21 at 25 cm⁻¹.", "The line at 2989 cm⁻¹ is 84% as strong as the strongest, so a small error could make them change places.", "A spectrum might not resolve the strongest and the lines at 982.3 and 984.2 cm⁻¹. As one line, they would have an efficiency of 41.9 × 10⁻⁹ per cm and steradian, but only vibrations that symmetry makes equal count as one line here.", "In the vibration at 983 cm⁻¹, with the largest move of an atom taken as 0.1 Å, the first-order changes of length include −0.01 to +0.03 Å for O–H (1.01 to 1.03 Å long, and changing most at 1.03), +0.03 to +0.13 Å for S–O (1.46 to 1.50 Å long, and changing most at 1.50) and −0.05 to −0.02 Å for Li–O (1.91 to 2.01 Å long, and changing most at 2.01).", "For the three strongest lines above 50 cm⁻¹, the sites with at least 15% of the kinetic energy are: O4 (55%) in the A1 line at 983 cm⁻¹; H1 (49%) and H3 (42%) in the A1 line at 2989 cm⁻¹; H2 (81%) in the A2 line at 2583 cm⁻¹. An element's sites are numbered in the structure's order.", "Polar modes are given at their transverse frequencies, with only the Raman area that is scattered within about 15 cm⁻¹ of those. Their longitudinal and oblique waves scatter at other frequencies, up to 3019 cm⁻¹, and are left out of the lines, the total and the shares."]}, "run_times": {"this_property": ["r²SCAN DFPT Γ-point phonons, permittivity and Born charges with their ground state (40 atoms, 24 k-points, further k-points of its own for the field's response): 3.0 min on 4 vCPUs (AMD EPYC 9R45).", "r²SCAN DFPT Raman tensors and χ⁽²⁾ with their ground state (40 atoms, 12 k-points, 36-point k-mesh for the density and further k-points of its own for the field's response): 38 s on 16 vCPUs (AMD EPYC).", "Together these used 22 vCPU-minutes."]}}